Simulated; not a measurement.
{"formula": "MgIn2Sn", "space_group": "P4/mmm", "property": "orbital make-up of the electronic states", "method": {"name": "r²SCAN, with Löwdin's projections of the states", "program": "our DFT code", "known_error": "In our tests on 61 crystals, our DFT code and VASP agreed within 0.05 eV on a centre and 1 point on a share nine times in ten, but another choice of orbitals often changes a share by 10 to 60% of itself, and typically moves a centre by 0.1 eV, or by 0.3 for an early metal's d and 0.7 for a metal's p."}, "notes": ["Our DFT code projects the states on free atoms' orbitals, made orthogonal by Löwdin's method, and our own script averages over energy, so counts and shares are approximate.", "A shell's centre is the mean energy of the middle 80% of its filled states, over all its element's atoms, and its marks are the means around their 10% and 90% points. Its count includes its share of the bonds, so a formally empty shell has one too.", "Energies are from the Fermi level, and states are counted down to −17 eV. A shell may have gaps between its marks, so its centre is a mean and needn't be a level. Weight in a distant band can pull a mark far out, and the centre too.", "Densities of states are of both spins, and are converged to about 5%, except beside narrow peaks and in dips. Those at the Fermi level are averaged over about 0.1 eV, so beside a steep edge they take in its tail.", "The rest of the states lies in shells that aren't named, such as most elements' outer s, or in no orbital, as between the atoms. Most metals' empty p shells aren't projected on, so their neighbours' counts and shares take in part of that weight.", "These states are calculated without spin–orbit coupling, which would split In 5p and Sn 5p.", "The remaining notes are on the crystal's structure and ground state.", "r²SCAN puts grey tin, the reference for Sn, about 0.1 eV per atom too far below white tin, the metal (against the real difference in Mehl et al., arXiv:2010.07168). So a metal's formation energy can be about 0.1 eV too high for each Sn atom, as our fit to measured intermetallics also finds, with a wide scatter. That changes its energy above the hull only where elemental Sn is a competing phase."], "values": {"filled_shells": {"In 5s": {"electrons_per_atom": 1.3, "centre_eV": -4.91, "lower_mark_eV": -8.8, "upper_mark_eV": -1.0}, "In 5p": {"electrons_per_atom": 2.1, "centre_eV": -3.7, "lower_mark_eV": -8.4, "upper_mark_eV": -0.7}, "Sn 5s": {"electrons_per_atom": 1.6, "centre_eV": -6.75, "lower_mark_eV": -9.5, "upper_mark_eV": -1.9}, "Sn 5p": {"electrons_per_atom": 2.8, "centre_eV": -2.96, "lower_mark_eV": -6.7, "upper_mark_eV": -0.5}}, "states_at_the_fermi_level_per_eV_per_atom": 0.45, "mean_states_per_eV_per_atom_in_ranges_from_the_fermi_level": {"−1.5 to 0 eV": 0.42, "−0.3 to 0 eV": 0.43, "0 to 0.3 eV": 0.43, "0 to 1.5 eV": 0.44}, "shares_at_the_fermi_level_percent": {"In 5p": 32, "Sn 5p": 30, "In 5s": 19, "Sn 5s": 5, "the rest": 15}, "states_at_the_fermi_level_per_eV_per_atom_of_its_element": {"In 5s": 0.17, "In 5p": 0.29, "Sn 5s": 0.09, "Sn 5p": 0.54}}, "structure": {"cell": {"a": 4.48, "c": 4.926}, "sites": [["Mg", "1a", 0, 0, 0], ["In", "2e", 0, 0.5, 0.5], ["Sn", "1c", 0.5, 0.5, 0]], "relaxed_in": "r²SCAN", "starting_structure": "a calculated one from the Alexandria database"}, "ground_state": {"method": "r²SCAN", "program": "our DFT code", "energy_above_hull_meV_per_atom": 88, "magnetic_order": "none"}, "notes_on_the_results": {"notes": ["Within 1.5 eV of the Fermi level the density of states, per eV and atom and averaged over about 0.1 eV, is highest (0.52) at +1.00 eV. Within 1.5 eV of the Fermi level it is lowest (0.38) at +0.45 eV."]}, "run_times": {"this_property": ["Our DFT code, r²SCAN single point with density of states (4 atoms, 448 k-points, 2,925-point k-mesh for the density of states): 39 s on 4 vCPUs (Intel Xeon)."]}}